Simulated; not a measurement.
{"formula": "Ca3SiO", "space_group": "Imma", "property": "point defect", "of": {"defect": "interstitial Ca"}, "method": {"name": "r²SCAN supercell at one k-point, searched from several starting structures in PBEsol, corrected for its size, and set against HSE06's band edges", "program": "VASP 6.6.1, with our DFT code for the band edges and the permittivity, and pydefect 0.10.1 for the correction", "known_error": "This sort of defect wasn't checked systematically, but donors' levels deeper than 0.1 eV were 0.4 eV from measured ones on average, and anion vacancies' 0.6 eV; formation energies were 0.5 eV off for Schottky and Frenkel pairs, nearly all in halides, and a like calculation of neutral oxygen vacancies was 0.8 eV off."}, "notes": ["Charges from +2 to 0 were calculated, in a supercell of 60 atoms whose images lie 11.5 Å apart. There, at one mean-value k-point, away from Γ, VASP relaxed eight defect structures with PBEsol, and then, with r²SCAN, the best at each charge that the defect held. A relaxation stops, often at its first step in the second functional, once it is predicted to gain under 4 meV more in the first or 8 meV in the second, and that gain is counted. One that runs out of steps may have up to 50 meV left. The size correction (after Kumagai and Oba) uses a static permittivity of 28 to 32 by axis, from our DFT code's perturbation theory with r²SCAN. That functional gives this crystal a direct gap of only 0.30 eV, so the permittivity is a rough one, from a coarse k-mesh that avoids the points of high symmetry.", "O₂ is taken as no richer than at 1000 K and 1 bar, and all else is at 0 K.", "Only its likeliest places were calculated, so a lower one may have been missed. Only the nearest neighbours are listed, so longer bonds may be left out.", "The remaining notes are on the crystal's structure and ground state.", "A measured crystal that otherwise matches it is reported with a distortion to a lower symmetry, which the calculated one lacks."], "caution": "Some of these results are doubtful; see the notes after them.", "structure": {"cell": {"a": 6.636, "b": 9.387, "c": 6.659}, "sites": [["Ca", "4e", 0, 0.25, 0.0361], ["Ca", "8g", 0.25, 0.5184, 0.25], ["Si", "4e", 0, 0.25, 0.501], ["O", "4a", 0, 0, 0]], "relaxed_in": "r²SCAN", "starting_structure": "a calculated one from the Materials Project"}, "values": {"host_band_gap_eV": 0.59, "stable_charges": [2, 1, 0], "further_charges_may_be_stable": true, "transition_levels": [{"charges": "+2/+1", "above_valence_band_eV": 0.58, "below_conduction_band_eV": 0.01, "kind": "shallow donor"}, {"charges": "+1/0", "above_valence_band_eV": 0.59, "below_conduction_band_eV": 0.0, "kind": "shallow donor"}], "formation_energy_with_fermi_level_at_valence_band_top_eV": {"+2": 3.79, "+1": 4.37, "0": 4.96}, "formation_energy_with_fermi_level_in_mid_gap_eV": 4.38, "growth_for_these_energies": {"favours_the_defect": "most", "chemical_potentials_from_elements_at_0_K_eV": {"Ca": 0.0}, "in_equilibrium_with": ["elemental Ca"]}, "opposite_growth": {"chemical_potentials_from_elements_at_0_K_eV": {"Ca": -0.54}, "in_equilibrium_with": ["solid CaO from the Materials Project", "solid CaSi from the Materials Project"], "adds_to_formation_energy_eV": 0.54}}, "ground_state": {"method": "r²SCAN", "program": "our DFT code", "energy_above_hull_meV_per_atom": 0, "magnetic_order": "none"}, "notes_on_the_results": {"notes": ["Aligned by the mean electrostatic potential, HSE06's valence-band top lies 0.17 eV below r²SCAN's, and its conduction-band bottom 0.11 eV above r²SCAN's, whose gap is 0.30 eV with the supercell's settings. Unless it is said below, a deep level stays put while those edges move, so its depth changes by that edge's shift.", "The level (+2/+1) is shallow: no deeper state of its electron was found by a search that began in PBEsol, and a hydrogen-like model with a calculated band mass of 0.17 free-electron masses binds it by roughly 0.01 eV. The level (+1/0) is shallow: no deeper state of its electron was found by a search that began in PBEsol, and a hydrogen-like model with a calculated band mass of 0.17 free-electron masses binds it by under 0.01 eV.", "At a charge of +2, it has 2 O at 2.41 Å, 2 Ca at 2.59 to 2.92 Å and 2 Si at 2.75 to 2.79 Å, and one Ca atom has moved 1.3 Å away from it.", "At a charge of 0 it or the atoms near it can rearrange, but the best such structure that was found misses being stable by 0.33 eV where it comes nearest: it has 2 O at 2.45 Å, 3 Ca at 2.52 to 2.95 Å and 2 Si at 2.78 Å, and one Ca atom has moved 1.1 Å away from it.", "No run was made at a negative charge, since the search stops where PBEsol shows no level of the defect's own for more electrons, so such a state isn't ruled out.", "The remaining notes are on the crystal's structure and ground state.", "In r²SCAN, a gap as narrow as this crystal's is often half the real one, or less."]}, "run_times": {"this_property": ["Our DFT code, r²SCAN single point (10 atoms, 48 k-points): 4 s on 4 vCPUs (AMD EPYC).", "Our DFT code, HSE06 single point (10 atoms, 4×4×4 k-mesh): 19 s on 16 vCPUs (AMD EPYC).", "Our DFT code, r²SCAN single point with band energies (10 atoms, 108 k-points, bands at 4 k-points): 10 s on 4 vCPUs (AMD EPYC).", "Our DFT code, r²SCAN DFPT permittivity and Born charges with their ground state (10 atoms, 48 k-points): 64 s on 16 vCPUs (AMD EPYC).", "Our DFT code, r²SCAN DFPT Γ-point phonons with their ground state (10 atoms, 48 k-points): 5.3 min on 16 vCPUs (AMD EPYC).", "pydefect, finite-size charge corrections, 7 runs: 1 to 3 s each on 4 vCPUs (AMD EPYC), summing to 14 s.", "Its runs, timed or not, include those on the perfect crystal, and any on an element, but not those behind its hull of competing phases."]}}